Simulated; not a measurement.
{"formula": "BaAgPS4", "space_group": "I-4", "property": "band gap under pressure", "method": {"name": "r²SCAN+rVV10, from cells of slightly less and more volume with the shape and atoms relaxed, at 0 K", "program": "dft", "known_error": "In our tests of r²SCAN on nine mostly stiff crystals without moments, the gap's dE/d ln V was on average 1.0 eV from the measured one and its dE/dP 7 meV per GPa, though a soft crystal's error per GPa can be many times that."}, "notes": ["The remaining notes are on the crystal's structure and ground state.", "r²SCAN+rVV10 puts Cu's and Ag's filled d levels too high, so such a compound's gap is typically 0.6 to 1.1 eV too narrow, and can close."], "caution": "Some of these results are doubtful; see the notes after them.", "structure": {"cell": {"a": 7.211, "c": 7.56}, "sites": [["Ag", "2a", 0, 0, 0], ["Ba", "2b", 0, 0, 0.5], ["P", "2c", 0, 0.5, 0.25], ["S", "8g", 0.1394, 0.295, 0.1162]], "relaxed_in": "r²SCAN+rVV10", "starting_structure": "a calculated one from the Alexandria database"}, "values": {"gap_slope_with_pressure_meV_per_GPa": -84.1, "gap_slope_with_log_volume_eV": 1.73, "least_direct_gap_slope_with_log_volume_eV": 1.46, "hydrostatic_bulk_modulus_GPa": 20.6}, "ground_state": {"method": "r²SCAN+rVV10", "program": "dft", "energy_above_hull_meV_per_atom": 140, "band_gap_eV": 2.57, "magnetic_order": "none"}, "notes_on_the_results": {"notes": ["With 2% less and more volume (steps of 0.02 in ln V), and the shape and atoms relaxed, the pressure changes by +0.42 and −0.40 GPa, which is a bulk modulus of 20.6 GPa. Each 1% of volume changes a by −0.13% and c by 1.27%.", "The r²SCAN+rVV10 gap changes by −31 meV when squeezed and by +38 meV when stretched, so dE/d ln V is 1.73 eV and dE/dP is −84.1 meV per GPa.", "The least direct gap changes by −25 meV when squeezed and by +33 meV when stretched, so its dE/d ln V is 1.46 eV and its dE/dP is −71.1 meV per GPa.", "A small strain leads to a lower energy, so the structure may be unstable, and these results are for it with its symmetry kept."]}, "run_times": {"this_property": ["r²SCAN+rVV10 relaxation in a fixed cell, 5 runs (7 atoms, 192 k-points): from 8 s (3 steps) to 12 s (4 steps) on 16 vCPUs (AMD EPYC), summing to 48 s.", "r²SCAN+rVV10 single point with band energies, 3 runs (7 atoms, 4×4×4 k-mesh, bands at 30 k-points): 12 to 13 s each on 4 vCPUs (AMD EPYC), summing to 37 s.", "Together these used 15 vCPU-minutes."]}}